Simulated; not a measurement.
{"material": "amorphous SiO₂/largely crystalline HfO₂ with an oxide layer of Rb", "family": "dipole layers between amorphous silica and largely crystalline hafnia", "design": {"dopant": "Rb", "codopant": null, "share": 50}, "added_cations_1e14_per_cm2": {"Rb": 7.26}, "method": "Learned potentials made this structure. NEP89 quenched the two films, and PET-MAD relaxed them, and then, with every mass set to 25 u, melted the middle of the stack at 5000 K, held it at 3200 K for 4.5 ps, cooled it to 1400 K in 9 ps and then to 100 K, and relaxed it. r²SCAN at 500 eV (PAW, Γ point, dipole correction) then relaxed it for up to 12 steps, towards 0.12 eV/Å. Atoms tagged 0 stayed where the potentials put them, and those tagged 2 moved as one body. The undoped stacks' and crystalline oxides' values were calculated beforehand in the DFT code, with the same PAW files. A threshold shift is the vacuum step of a blank, which is the same stack with a layer of HfO₂, less this stack's.", "check_against_measurements": "This method missed its check: for six elements, differences between mean shifts were 0.32 V off, where 0.25 was allowed and predicting no change gives 0.44. That supports a large change's direction, and not its size. The other quantities are unchecked. No measured shift was compared for Rb.", "limits": "There is no silicon channel, gate metal or fixed charge, and the layer was put at the interface by hand. The potentials have no explicit long-range electrostatics. PET-MAD's energies favour large dipoles more than r²SCAN's do, so it probably exaggerates differences between layers. The slab's free faces can set its gap. The melt's height is fixed by an assumed volume for each oxide, which the added thickness mostly repeats.", "note": "This is one small glass. Its step scatters from glass to glass by 0.6 to 1.2 V, depending on the layer, so only the mean of many is a prediction. A state's shares are as the DFT code divides it among the atoms, and another division would give other shares.", "zero_of_the_shifts": "The blank only adds HfO₂ to HfO₂, which should shift nothing, yet its vacuum step lies 0.26 ± 0.05 V from that of the stack with no layer, for an unknown cause. So the zero of these shifts is unsure by about that much, and those from the blank were mostly more negative than the measured ones.", "threshold_shift_of_all_cells_V": {"mean": -2.166, "standard_error": 0.126, "cells": 112, "mean_from_the_stack_with_no_layer": -1.906}, "r2SCAN": {"vacuum_step_hafnia_less_silica_eV": 1.65, "slab_gap_eV": 2.617, "highest_filled_state_shares": {"O": 0.95, "Si": 0.0, "Hf": 0.05, "Rb": 0.0}, "lowest_empty_state_shares": {"O": 0.71, "Si": 0.25, "Hf": 0.0, "Rb": 0.04}, "threshold_shift_V": -3.276, "largest_force_left_eV_per_angstrom": 0.099, "dopants": {"Rb": {"effective_coordination_number": 5.22, "oxygen_bond_angstrom": 2.834, "share_of_its_oxygens_on_Si": 0.6, "share_of_its_oxygens_on_Hf": 0.49}}, "Si_O_Si_bridges": 45, "oxygens_on_one_Si": 6, "O_O_bonds": 0}, "structure_from_the_learned_potentials": {"cell_angstrom": [10.5, 10.5, 30.0], "elements": "O Si O O O O O O O O O O O Si Si Si O O Si Si O O O O Si Si O Si Si O Si O Si O O O O Si O Si Si O O O Si O O O O O Si O O O O O O O Si O Si O Si O O Si Si Si Si O O O O Hf O O O Hf O O O Hf O O Hf O O Hf Hf O O Hf O O O O Hf O O O O Hf Hf O Hf O Hf Hf O Hf O O O Hf O O Hf O O Hf O O O Hf Hf O Hf O O O O Hf Hf O O Hf O O O O O Hf O O O Rb Rb Rb O Rb O Rb Rb O Rb Rb", "tags": "100110001110111100110010000011100110110001111101011010011110000111001100121121222111221122211111122121222221211212221121221121112212211221112221111111111111", "positions_angstrom": [[7.463, 9.118, 11.98], [8.002, 7.991, 6.346], [7.133, 3.147, 7.717], [8.017, 6.51, 9.798], [1.191, 6.503, 10.97], [8.863, 3.274, 5.809], [6.727, 7.056, 5.959], [1.797, 2.548, 8.796], [9.777, 7.821, 12.42], [5.868, 5.745, 10.808], [3.359, 7.842, 10.258], [3.029, 1.208, 6.882], [9.645, 10.446, 12.363], [6.128, 10.007, 12.282], [9.447, 3.781, 11.822], [2.869, 0.97, 14.128], [7.755, 9.486, 5.684], [6.931, 1.698, 5.46], [4.899, 4.795, 11.705], [4.494, 9.262, 14.899], [6.109, 5.636, 8.092], [7.339, 0.576, 7.82], [10.172, 3.666, 10.364], [2.779, 5.827, 8.698], [5.842, 5.8, 6.505], [6.678, 1.872, 8.587], [9.803, 2.257, 8.265], [6.895, 0.259, 6.262], [4.57, 8.81, 9.754], [2.668, 1.571, 15.623], [0.313, 6.508, 12.385], [10.271, 7.116, 8.477], [10.006, 3.238, 6.946], [3.907, 1.819, 13.317], [5.334, 3.26, 11.207], [5.298, 10.439, 6.264], [7.213, 1.853, 10.074], [6.696, 2.438, 11.487], [10.113, 4.796, 7.392], [2.876, 5.554, 7.098], [8.895, 7.682, 9.136], [5.076, 9.752, 11.027], [7.849, 3.47, 11.973], [5.661, 9.449, 13.715], [9.06, 9.08, 11.708], [10.121, 2.606, 12.735], [8.03, 8.326, 7.931], [3.396, 5.173, 11.132], [1.516, 6.285, 6.513], [4.742, 10.291, 16.114], [0.204, 1.165, 12.262], [4.183, 9.732, 8.43], [6.517, 1.1, 12.396], [0.881, 2.665, 6.297], [4.234, 6.1, 6.374], [9.281, 8.901, 10.128], [1.109, 6.455, 13.726], [1.44, 0.879, 13.216], [2.653, 6.344, 10.254], [3.01, 3.944, 6.904], [10.464, 6.344, 7.053], [6.355, 4.455, 5.69], [4.367, 0.51, 7.468], [9.706, 5.266, 12.336], [0.536, 1.26, 10.644], [6.42, 6.408, 9.476], [2.219, 2.569, 7.216], [7.271, 3.165, 6.104], [0.31, 2.429, 9.523], [5.806, 7.894, 9.327], [9.401, 7.14, 6.047], [5.075, 1.674, 8.37], [9.275, 8.634, 16.777], [9.133, 10.068, 24.112], [7.966, 4.86, 20.548], [4.067, 10.259, 19.316], [5.632, 8.604, 22.718], [9.054, 6.643, 20.394], [2.133, 0.827, 22.532], [2.134, 3.353, 22.72], [7.383, 0.862, 24.488], [7.943, 7.446, 17.6], [4.127, 4.804, 17.02], [4.442, 7.728, 15.351], [7.382, 7.486, 23.008], [3.881, 6.112, 24.48], [7.178, 7.349, 20.947], [5.497, 1.376, 20.059], [2.133, 10.07, 24.113], [3.884, 8.92, 24.54], [9.131, 0.822, 22.529], [5.22, 8.52, 19.524], [6.234, 8.542, 17.743], [0.448, 7.09, 20.922], [0.874, 9.926, 20.117], [8.894, 8.565, 19.514], [6.165, 5.401, 20.604], [3.883, 0.862, 24.483], [2.133, 8.603, 22.721], [3.144, 9.827, 14.17], [5.634, 6.079, 22.527], [2.239, 6.918, 19.86], [3.883, 2.237, 23.013], [9.133, 3.348, 22.724], [5.633, 4.821, 24.109], [7.38, 3.672, 24.538], [3.881, 7.488, 23.01], [0.114, 9.311, 18.337], [7.382, 8.92, 24.535], [4.99, 6.668, 17.029], [3.778, 1.952, 20.915], [0.384, 3.669, 24.538], [5.94, 6.387, 18.91], [5.634, 10.071, 24.112], [9.134, 8.599, 22.72], [0.38, 6.11, 24.488], [8.527, 0.053, 20.44], [6.909, 6.339, 16.312], [9.136, 6.072, 22.527], [1.925, 1.056, 20.414], [2.127, 6.076, 22.53], [3.883, 3.671, 24.538], [9.089, 6.064, 18.479], [3.321, 0.594, 17.388], [0.382, 7.482, 23.014], [2.446, 5.046, 19.352], [3.723, 3.675, 18.644], [1.067, 7.586, 18.416], [0.383, 8.919, 24.54], [7.382, 6.113, 24.48], [3.733, 7.621, 18.327], [2.132, 4.82, 24.111], [7.382, 2.235, 23.014], [0.45, 2.14, 20.93], [3.981, 7.496, 20.864], [0.383, 2.234, 23.012], [5.633, 3.354, 22.718], [5.254, 3.765, 19.893], [9.246, 0.553, 18.75], [7.405, 1.817, 20.761], [5.635, 0.828, 22.531], [9.133, 4.819, 24.112], [0.381, 0.86, 24.484], [6.584, 10.075, 20.008], [2.377, 2.085, 18.576], [9.492, 3.288, 19.027], [5.557, 3.059, 15.207], [7.34, 0.35, 16.756], [4.99, 1.917, 18.115], [7.095, 6.684, 13.621], [5.07, 4.948, 13.243], [0.646, 8.97, 14.791], [2.57, 4.254, 14.085], [1.632, 10.107, 17.297], [0.817, 5.741, 16.652], [3.364, 1.42, 10.774]]}, "structure_after_r2SCAN": {"cell_angstrom": [10.5, 10.5, 30.0], "elements": "O Si O O O O O O O O O O O Si Si Si O O Si Si O O O O Si Si O Si Si O Si O Si O O O O Si O Si Si O O O Si O O O O O Si O O O O O O O Si O Si O Si O O Si Si Si Si O O O O Hf O O O Hf O O O Hf O O Hf O O Hf Hf O O Hf O O O O Hf O O O O Hf Hf O Hf O Hf Hf O Hf O O O Hf O O Hf O O Hf O O O Hf Hf O Hf O O O O Hf Hf O O Hf O O O O O Hf O O O Rb Rb Rb O Rb O Rb Rb O Rb Rb", "tags": "100110001110111100110010000011100110110001111101011010011110000111001100121121222111221122211111122121222221211212221121221121112212211221112221111111111111", "positions_angstrom": [[7.463, 9.108, 11.959], [8.002, 7.991, 6.346], [7.133, 3.147, 7.717], [8.013, 6.508, 9.778], [1.183, 6.508, 10.939], [8.863, 3.274, 5.809], [6.727, 7.056, 5.959], [1.797, 2.548, 8.796], [9.788, 7.807, 12.404], [5.853, 5.746, 10.799], [3.362, 7.842, 10.242], [3.029, 1.208, 6.882], [9.634, 10.437, 12.348], [6.131, 9.997, 12.282], [9.437, 3.782, 11.809], [2.867, 0.979, 14.093], [7.755, 9.486, 5.684], [6.931, 1.698, 5.46], [4.894, 4.775, 11.699], [4.439, 9.239, 14.849], [6.109, 5.636, 8.092], [7.339, 0.576, 7.82], [10.18, 3.669, 10.353], [2.779, 5.827, 8.698], [5.842, 5.8, 6.505], [6.678, 1.872, 8.587], [9.803, 2.257, 8.265], [6.895, 0.259, 6.262], [4.576, 8.81, 9.756], [2.589, 1.541, 15.571], [0.319, 6.489, 12.371], [10.271, 7.116, 8.477], [10.006, 3.238, 6.946], [3.903, 1.861, 13.303], [5.33, 3.256, 11.154], [5.298, 10.439, 6.264], [7.22, 1.855, 10.063], [6.685, 2.44, 11.477], [10.113, 4.796, 7.392], [2.876, 5.554, 7.098], [8.895, 7.682, 9.136], [5.083, 9.753, 11.012], [7.839, 3.482, 11.932], [5.661, 9.437, 13.701], [9.062, 9.064, 11.712], [10.085, 2.59, 12.71], [8.03, 8.326, 7.931], [3.397, 5.172, 11.127], [1.516, 6.285, 6.513], [4.643, 10.256, 16.07], [0.189, 1.156, 12.246], [4.183, 9.732, 8.43], [6.518, 1.093, 12.368], [0.881, 2.665, 6.297], [4.234, 6.1, 6.374], [9.288, 8.894, 10.123], [1.14, 6.4, 13.685], [1.455, 0.888, 13.138], [2.654, 6.343, 10.261], [3.01, 3.944, 6.904], [10.464, 6.344, 7.053], [6.355, 4.455, 5.69], [4.367, 0.51, 7.468], [9.695, 5.266, 12.306], [0.507, 1.25, 10.62], [6.414, 6.41, 9.481], [2.219, 2.569, 7.216], [7.271, 3.165, 6.104], [0.309, 2.428, 9.524], [5.806, 7.895, 9.307], [9.401, 7.14, 6.047], [5.075, 1.674, 8.37], [9.145, 8.586, 16.687], [8.967, 10.024, 24.035], [7.773, 4.82, 20.498], [3.934, 10.22, 19.242], [5.466, 8.56, 22.642], [8.88, 6.591, 20.332], [1.966, 0.783, 22.455], [1.967, 3.308, 22.643], [7.217, 0.817, 24.411], [7.827, 7.399, 17.532], [3.994, 4.762, 16.946], [4.352, 7.694, 15.242], [7.216, 7.442, 22.931], [3.715, 6.068, 24.402], [6.985, 7.32, 20.842], [5.351, 1.338, 20.01], [1.967, 10.025, 24.036], [3.718, 8.876, 24.462], [8.965, 0.778, 22.452], [5.103, 8.46, 19.484], [6.103, 8.464, 17.686], [0.282, 7.032, 20.826], [0.836, 9.816, 20.034], [8.753, 8.504, 19.435], [5.978, 5.35, 20.548], [3.717, 0.818, 24.406], [1.967, 8.558, 22.644], [3.142, 9.835, 14.042], [5.467, 6.034, 22.45], [2.077, 6.892, 19.795], [3.716, 2.193, 22.936], [8.966, 3.303, 22.646], [5.467, 4.777, 24.032], [7.214, 3.628, 24.461], [3.715, 7.444, 22.933], [-0.003, 9.258, 18.296], [7.216, 8.876, 24.458], [4.854, 6.634, 16.986], [3.62, 1.928, 20.829], [0.218, 3.625, 24.461], [5.758, 6.317, 18.837], [5.468, 10.026, 24.035], [8.968, 8.555, 22.643], [0.214, 6.066, 24.411], [8.369, -0.007, 20.4], [6.776, 6.277, 16.255], [8.97, 6.027, 22.45], [1.784, 1.004, 20.36], [1.961, 6.032, 22.452], [3.717, 3.627, 24.461], [8.93, 5.997, 18.417], [3.202, 0.534, 17.379], [0.216, 7.438, 22.936], [2.308, 5.021, 19.273], [3.576, 3.63, 18.59], [0.93, 7.517, 18.3], [0.217, 8.874, 24.463], [7.216, 6.069, 24.403], [3.598, 7.607, 18.241], [1.966, 4.776, 24.034], [7.215, 2.19, 22.937], [0.287, 2.056, 20.84], [3.828, 7.443, 20.782], [0.217, 2.19, 22.935], [5.466, 3.31, 22.641], [5.113, 3.708, 19.814], [9.148, 0.485, 18.73], [7.263, 1.77, 20.675], [5.469, 0.784, 22.454], [8.967, 4.775, 24.035], [0.214, 0.815, 24.407], [6.438, 10.034, 19.923], [2.239, 2.039, 18.494], [9.288, 3.223, 19.033], [5.584, 3.044, 15.335], [7.226, 0.297, 16.802], [4.85, 1.882, 18.037], [7.069, 6.696, 13.67], [5.109, 4.9, 13.229], [0.71, 8.857, 14.86], [2.694, 4.337, 14.315], [1.494, 10.076, 17.22], [0.588, 5.538, 16.725], [3.339, 1.417, 10.822]]}, "run_times": ["melt and quench of 2 cells with the learned potential PET-MAD, 64 runs (156 atoms): 2,021 to 5,232 s each on 4 vCPUs (AMD EPYC, Intel Xeon).", "r²SCAN relaxation, 121 runs (156 atoms): 140 to 1,164 s each on 16 vCPUs (AMD EPYC, Intel Xeon).", "HSE06 single point, 4 runs (156 atoms): 389 to 1,005 s each on 16 vCPUs (AMD EPYC, Intel Xeon)."]}